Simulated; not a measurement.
{"formula": "Zr4Pt2N", "space_group": "Fd-3m", "property": "vacancy", "of": {"defect": "Zr vacancy", "site": ["Zr", "48f", 0.4427, 0.125, 0.125], "charge": 0}, "method": {"name": "r²SCAN supercell, relaxed in a fixed cell", "program": "dft", "known_error": "In 25 pure metals the vacancy's energy was 0.3 eV from the measured one on average and up to 1.1 eV off; no alloy or metallic compound was checked, and of magnetic compounds only two oxides, whose O vacancies were 0.3 and 0.9 eV too high."}, "notes": ["It is in a supercell of 56 atoms that repeats every 8.8 Å.", "In the compound the chemical potential of Zr is at most its element's, and wherever it is lower, the vacancy costs less by as much.", "An element's sites are numbered in the order in which the structure lists them.", "The values leave out spin–orbit coupling."], "values": {"formation_energy_with_its_atom_put_in_its_element_eV": 3.63, "the_same_with_no_atom_moved_eV": 4.49, "element_as": "ω-Zr (space group P6/mmm, lower in r²SCAN than its usual form)", "change_of_net_moment_muB": 0.0}, "structure": {"origin_choice": 2, "cell": {"a": 12.514}, "sites": [["Zr", "16c", 0, 0, 0], ["Zr", "48f", 0.4427, 0.125, 0.125], ["Pt", "32e", 0.2194, 0.2194, 0.2194], ["N", "16d", 0.5, 0.5, 0.5]], "relaxed_in": "r²SCAN", "starting_structure": "a calculated one from the Materials Project"}, "ground_state": {"method": "r²SCAN", "program": "dft", "energy_above_hull_meV_per_atom": 1, "magnetic_order": "none"}, "notes_on_the_results": {"notes": ["Of the sites that DFT relaxed, the cheapest is Zr2.", "Relaxing moves the nearest atoms: 2 N by 0.16 Å outwards; 2 Pt by between 0.07 Å inwards and 0.06 Å outwards.", "A learned potential (PET-OMat) gave DFT its first guesses, and found no other low minimum by pushing the atoms around this vacancy. Also relaxed: Zr1, 0.01 eV higher (its largest move is Zr's 0.11 Å)."]}, "run_times": {"this_property": ["The learned potential PET-OMat, relaxations of a supercell with a vacancy (55 atoms, 2 defect positions): 48 s on 16 vCPUs (AMD EPYC).", "r²SCAN relaxation in a fixed cell, 3 runs (25 k-points): from 33 s to 66 s (both of those: 55 atoms, 5 steps) on 16 vCPUs (AMD EPYC), summing to 2.5 min.", "r²SCAN single point, 8 runs (55 atoms): from 21 s (25 k-points) to 3.0 min (200 k-points) on 16 vCPUs (AMD EPYC), summing to 10 min.", "r²SCAN single point, 2 runs (28 atoms): 25 s (50 k-points) and 85 s (400 k-points) on 4 vCPUs (Intel Xeon 6975P-C).", "Together these used 3.7 vCPU-hours.", "Its runs, timed or not, include those on the perfect crystal, but not any shared ones behind its element's energy."]}}